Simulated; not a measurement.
{"formula": "ZnV2O4", "space_group": "Cm", "property": "dielectric response", "method": {"name": "r²SCAN+U (U = 1 eV on V) finite displacements for the vibrations and the Born charges, by forces and Berry phases, and HSE06 perturbation theory for the electronic permittivity, at 0 K, in its magnetic order", "program": "dft", "known_error": "In our tests of this method on magnetic insulators in which HSE06 gave a value, most of them with a U, the electronic permittivity was typically 5% from the measured one (12 crystals, whose mean errors reached 10%), and the static one typically 7% (15, many measured at room temperature, whose mean errors reached 21%)."}, "notes": ["Perturbation theory here doesn't take r²SCAN with spin, so the electronic permittivity is HSE06's, on the same structure.", "The indices and the reflectance, at normal incidence, hold well below the gap and above the vibrations, and the polarisability is by Clausius and Mossotti's relation. A single permittivity is a mean over directions, and the single index and the reflectance follow from the mean electronic permittivity. The principal indices are listed lowest first, and the birefringence is their spread.", "Tensors have x along a and y in the plane of a and b, and a Born tensor is that of the atom at its site's listed position, with a row for each direction of the field. An element's sites are numbered in the structure's order.", "The listed frequencies are harmonic, at Γ and transverse, with each degenerate set given once, and a negative one is imaginary. Stability away from Γ wasn't calculated.", "The remaining notes are on the crystal's structure and ground state.", "In our tests on oxides, the gap in r²SCAN with a U missed measured ones by 0.5 eV on average, and was about as often too wide as too narrow.", "r²SCAN+U can choose the wrong magnetic order, or give one to a crystal that really has none.", "With a U, an order of the d orbitals can distort a crystal far more than it really does."], "caution": "Some of these results are doubtful; see the notes after them.", "structure": {"cell": {"a": 10.318, "b": 5.943, "c": 5.945, "beta": 124.68}, "sites": [["Zn", "2a", 0, 0, 0], ["Zn", "2a", 0.3756, 0, 0.1257], ["V", "2a", 0.376, 0, 0.6326], ["V", "2a", 0.7542, 0, 0.26], ["V", "4b", 0.1278, 0.2474, 0.6302], ["O", "2a", 0.13, 0, 0.8544], ["O", "2a", 0.1337, 0, 0.4024], ["O", "2a", 0.6232, 0, 0.8663], ["O", "2a", 0.6251, 0, 0.3994], ["O", "4b", 0.3646, 0.2336, 0.8563], ["O", "4b", 0.3857, 0.2376, 0.3961]], "relaxed_in": "r²SCAN+U (U = 1 eV on V)", "starting_structure": "a calculated one from the Materials Project"}, "values": {"static_permittivity": null, "electronic_permittivity": 4.67, "ionic_permittivity": null, "refractive_index": 2.16, "principal_refractive_indices": [2.107, 2.175, 2.201], "birefringence": 0.094, "reflectance_below_the_gap": 0.135, "electronic_polarisability_Å3_per_formula_unit": 9.84, "static_permittivity_tensor": null, "electronic_permittivity_tensor": [[4.72, 0, -0.05], [0, 4.84, 0], [-0.05, 0, 4.45]], "born_charges_e": [{"site": "Zn1", "mean": 2.27, "tensor": [[2.16, 0, -0.06], [0, 2.18, 0], [-0.04, 0, 2.49]]}, {"site": "Zn2", "mean": 2.37, "tensor": [[2.11, 0, -0.08], [0, 2.12, 0], [0.02, 0, 2.87]]}, {"site": "V1", "mean": 3.39, "tensor": [[3.42, 0, -0.7], [0, 3.88, 0], [-0.54, 0, 2.87]]}, {"site": "V2", "mean": 3.96, "tensor": [[3.74, 0, 0.05], [0, 3.96, 0], [0.07, 0, 4.19]]}, {"site": "V3", "mean": 3.35, "tensor": [[3.34, 0.02, 0.2], [0.04, 3.82, -0.57], [0.05, -0.28, 2.89]]}, {"site": "O1", "mean": -2.22, "tensor": [[-2.03, 0, 0.31], [0, -2.52, 0], [0.3, 0, -2.12]]}, {"site": "O2", "mean": -2.08, "tensor": [[-1.91, 0, 0.06], [0, -2.0, 0], [0.02, 0, -2.33]]}, {"site": "O3", "mean": -2.51, "tensor": [[-1.88, 0, 0.11], [0, -2.14, 0], [0.19, 0, -3.5]]}, {"site": "O4", "mean": -2.42, "tensor": [[-2.61, 0, 0.59], [0, -2.56, 0], [0.32, 0, -2.08]]}, {"site": "O5", "mean": -2.2, "tensor": [[-2.25, 0.14, -0.04], [0.29, -2.36, -0.22], [-0.11, -0.24, -1.99]]}, {"site": "O6", "mean": -2.53, "tensor": [[-2.59, 0.31, -0.31], [0.4, -2.91, 0.69], [-0.1, 0.44, -2.1]]}], "infrared_active_frequencies_cm-1": [-37, 128, 128, 156, 170, 171, 190, 203, 203, 210, 238, 251, 296, 302, 306, 329, 335, 365, 372, 372, 384, 385, 402, 415, 426, 439, 462, 464, 468, 489, 491, 544, 551, 564, 567, 584, 605, 645, 682], "permittivity_that_each_adds": null, "other_optical_frequencies_cm-1": [], "highest_polar_longitudinal_frequency_cm-1": 731}, "ground_state": {"method": "r²SCAN+U", "program": "dft", "energy_above_hull_meV_per_atom": 73, "magnetic_order": "antiferromagnetic"}, "notes_on_the_results": {"notes": ["The static permittivity is too unsure to count as a result. A polar vibration, at 37i cm⁻¹, is too near zero to tell whether the crystal would distort, since for such a vibration a real frequency under 58 cm⁻¹ can't be told from an imaginary one. From the electrons and the real vibrations alone, the static permittivity would be 14.0 along b, and from 11.9 to 13.0 in the plane of a and c, with a mean of 13.0. That leaves out a polar vibration that came out imaginary or at zero, so a real crystal's value may be far higher for a field along that vibration's dipole.", "The lowest optical vibration's kinetic energy is 93% O, and the highest one's 99% O.", "By site, the lowest vibration's kinetic energy is 38% O5, 31% O6 and 12% O2.", "Where the gap without exact exchange is narrow or closed, as it is here, HSE06's electronic permittivity can be far off.", "For comparison, the crystal was relaxed again and calculated wholly in PBEsol, with a U of 2.4 eV on V. Its volume there is 0.7% smaller. Its gap on the k-mesh is then 1.26 eV. That gives a mean electronic permittivity of 6.17 and a static one of 15.2, with the lowest vibration at 106 cm⁻¹. That relaxation, and any run in PBEsol with phonons or Berry phases, count in this record's times, but not in its values.", "The remaining notes are on the crystal's structure and ground state.", "The crystal's structure is within 0.1 Å of space group R3m.", "The crystal's relaxation began in space group R3m with 14 atoms in the primitive cell, and didn't keep that symmetry.", "The crystal lies 73 meV per atom above another structure of this formula, one from the Materials Project in space group I4_1/a."]}, "run_times": {"this_property": ["r²SCAN+U finite-difference Γ-point phonons with their ground state (28 atoms, 81 k-points, spin-polarised): 51 min on 16 vCPUs (Intel Xeon).", "r²SCAN+U single point with Berry-phase polarisation, 51 runs (28 atoms, 7×7×7 k-mesh, spin-polarised): 68 s to 11 min each on 16 vCPUs, summing to 4.9 h.", "HSE06 single point (28 atoms, 30 k-points, spin-polarised): 14 min on 16 vCPUs (Intel Xeon).", "HSE06 DFPT permittivity and Born charges with their ground state (28 atoms, 30 k-points, further k-points of its own for the field's response, spin-polarised): 12 min on 32 vCPUs (Intel Xeon).", "r²SCAN+U finite-difference Γ-point phonons with their ground state, unfinished (28 atoms, 288 k-points, spin-polarised): 10 h on 16 vCPUs (Intel Xeon).", "PBEsol+U single point, 2 runs (28 atoms, 32 k-points, spin-polarised): 28 to 32 s each on 4 vCPUs (AMD EPYC).", "PBEsol+U single point (28 atoms, 147 k-points, spin-polarised): 33 s on 16 vCPUs (AMD EPYC).", "PBEsol+U search for the lowest filling of the orbitals (28 atoms, 15 k-points, spin-polarised, light settings): 2.6 min on 4 vCPUs (AMD EPYC).", "PBEsol+U relaxation (28 atoms, 32 k-points, spin-polarised, 6 steps): 22 s on 16 vCPUs (AMD EPYC).", "PBEsol+U single point with band energies, 2 runs (28 atoms, 147 k-points, spin-polarised): 17 s (bands at 18 k-points) and 46 s (bands at 79 k-points) on 16 vCPUs (AMD EPYC).", "PBEsol+U DFPT Γ-point phonons, permittivity and Born charges with their ground state (28 atoms, 81 k-points, 160-point k-mesh for the field's response in a reduced basis, spin-polarised): 2.1 h on 32 vCPUs (Intel Xeon).", "Together these used 331 vCPU-hours."]}}